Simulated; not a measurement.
{"formula": "CsRb2KBr4", "space_group": "P2/m", "property": "refractive index and optical absorption", "method": {"name": "r²SCAN+rVV10 by independent particles, moved to HSE06's gap, without excitons, local fields, phonons or spin–orbit coupling", "program": "dft", "known_error": "In our tests on 54 crystals with direct gaps over 1.2 eV, it missed the refractive index measured below the gap by 3% on average, while Abbe numbers were about a quarter too high, and absorption near the edge was often only half the measured."}, "notes": ["The onsets rest on HSE06's gap, which is too narrow in such halides, and leave out excitons, which lower a real edge and so take back part of that error. In our tests on five, that gap lay from 1.5 eV under the measured edge of absorption to 0.3 above it.", "The remaining notes are on the crystal's structure and ground state.", "The gap of a halide in r²SCAN+rVV10 is typically 25 to 35% too narrow, by our tests."], "caution": "Some of these results are doubtful; see the notes after them.", "values": {"refractive_index_at_long_wavelengths": 1.61, "electronic_permittivity": 2.59, "refractive_index_at_589_nm": 1.63, "birefringence_at_long_wavelengths": 0.001, "birefringence_at_589_nm": 0.002, "abbe_number": 38, "onset_of_direct_absorption_at_1_per_μm_eV": 5.5, "onset_above_band_gap_eV": 0.03, "onset_of_direct_absorption_at_10_per_μm_eV": 6.33, "direct_absorption_at_589_nm_per_μm": 0, "efficiency_of_an_ideal_solar_cell_0.5_μm_thick_by_direct_absorption_percent": 0.0}, "structure": {"cell": {"a": 8.413, "b": 4.856, "c": 8.457, "beta": 109.36}, "sites": [["Cs", "1a", 0, 0, 0], ["Rb", "1e", 0.5, 0.5, 0], ["Rb", "1g", 0.5, 0, 0.5], ["K", "1f", 0, 0.5, 0.5], ["Br", "2m", 0.247, 0, 0.7367], ["Br", "2n", 0.2564, 0.5, 0.2655]], "relaxed_in": "r²SCAN+rVV10", "starting_structure": "a calculated one from the Alexandria database"}, "ground_state": {"method": "r²SCAN+rVV10", "program": "dft", "energy_above_hull_meV_per_atom": 26, "magnetic_order": "none"}, "notes_on_the_results": {"notes": ["Every transition is moved up by 0.67 eV, which makes the least direct gap 5.47 eV, as in HSE06. That is also its band gap.", "The transition across r²SCAN+rVV10's least direct gap, at Γ, is allowed: its Kane energy 2|p|²/m is 5.74 eV, as a mean over polarisations. That is summed over the 3 transitions within about 0.03 eV of the lowest.", "The polarisations' onsets lie close together: their spread, from where one reaches 1 per μm to where all do, is 0.02 eV.", "Up to 12 eV, the mean ε₂, smoothed by 0.1 eV, has peaks of 3.7 at 8.2 eV and 3.9 at 10.4 eV.", "Spin–orbit coupling, which is left out, narrows the least direct gap by 0.17 eV, and may move the onsets by as much."]}, "run_times": {"this_property": ["HSE06 single point (8 atoms, 16 k-points): 10 s on 16 vCPUs (AMD EPYC).", "r²SCAN+rVV10 single point with independent-particle optics (8 atoms, 54 k-points, 87 bands, k·p interpolation between the k-points): 1.8 min on 4 vCPUs (Intel Xeon).", "r²SCAN+rVV10 single point with independent-particle optics (8 atoms, 54 k-points, 1 k-point for the optics, 29 empty bands): 57 s on 4 vCPUs (Intel Xeon).", "Together these used 14 vCPU-minutes."]}}